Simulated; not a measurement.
{"formula": "BiSnBS4", "space_group": "P2_1", "property": "infrared spectrum", "method": {"name": "r²SCAN+rVV10, from the harmonic vibrations at Γ and the Born charges, with the response to a field in r²SCAN", "program": "dft", "known_error": "In our tests of r²SCAN on 200 measured infrared and Raman lines of 41 crystals, half of the frequencies were within 1.6% and nine in ten within 7%, soft ones worst, but no intensity was compared with a measurement."}, "notes": ["By symmetry, the optical modes are 20A + 19B, seen in both Raman and infrared spectra.", "Only a few kinds of bond are examined in naming a mode's motion, so it may also stretch others.", "The lines are at their harmonic, transverse frequencies. Stability away from Γ wasn't calculated. Intensities are areas, averaged over directions and for a mole of the formula as it's written. A relative one has the largest as 100. Brackets give the direction of the field that is absorbed. Only the main shares of the kinetic energy are given.", "r²SCAN can greatly overstate the polar distortion of a salt of Pb or Bi, and the frequencies and the static permittivity may then be well off.", "The values leave out spin–orbit coupling.", "The remaining notes are on the crystal's structure and ground state.", "Without spin–orbit coupling, the gap in r²SCAN+rVV10 of a compound of Pb, Bi or Po can be far wider than the real one, as it is in PbTe and Bi₂Te₃.", "With spin–orbit coupling a gap in r²SCAN+rVV10 is usually too narrow, so it needn't be nearer the real one than the gap without."], "values": {"infrared_active_lines": 39, "strongest_line_cm-1": 859, "its_intensity_km_per_mol": 836, "total_intensity_km_per_mol": 3310, "highest_polar_longitudinal_frequency_cm-1": 900, "lines": [{"frequency_cm-1": 33, "symmetry": "B (⊥ b)", "relative_intensity": 0, "raman_active": true, "kinetic_energy": "Bi 81%"}, {"frequency_cm-1": 39, "symmetry": "A (∥ b)", "relative_intensity": 10, "raman_active": true, "kinetic_energy": "Bi 43%, Sn 40%, S 17%"}, {"frequency_cm-1": 49, "symmetry": "A (∥ b)", "relative_intensity": 2, "raman_active": true, "kinetic_energy": "Bi 65%, S 18%, Sn 16%"}, {"frequency_cm-1": 58, "symmetry": "A (∥ b)", "relative_intensity": 1, "raman_active": true, "kinetic_energy": "Bi 63%, Sn 28%"}, {"frequency_cm-1": 63, "symmetry": "B (⊥ b)", "relative_intensity": 4, "raman_active": true, "kinetic_energy": "Sn 53%, Bi 28%, S 17%"}, {"frequency_cm-1": 73, "symmetry": "A (∥ b)", "relative_intensity": 30, "raman_active": true, "kinetic_energy": "Sn 51%, S 40%"}, {"frequency_cm-1": 75, "symmetry": "B (⊥ b)", "relative_intensity": 0, "raman_active": true, "kinetic_energy": "Sn 65%, S 25%"}, {"frequency_cm-1": 81, "symmetry": "A (∥ b)", "relative_intensity": 4, "raman_active": true, "kinetic_energy": "Sn 48%, Bi 30%, S 20%"}, {"frequency_cm-1": 84, "symmetry": "B (⊥ b)", "relative_intensity": 3, "raman_active": true, "kinetic_energy": "S 62%, Sn 28%"}, {"frequency_cm-1": 90, "symmetry": "A (∥ b)", "relative_intensity": 8, "raman_active": true, "kinetic_energy": "S 72%, Sn 23%"}, {"frequency_cm-1": 96, "symmetry": "B (⊥ b)", "relative_intensity": 11, "raman_active": true, "kinetic_energy": "S 57%, Sn 36%"}, {"frequency_cm-1": 102, "symmetry": "A (∥ b)", "relative_intensity": 5, "raman_active": true, "kinetic_energy": "S 65%, Sn 29%"}, {"frequency_cm-1": 109, "symmetry": "B (⊥ b)", "relative_intensity": 11, "raman_active": true, "kinetic_energy": "S 41%, Bi 33%, Sn 22%"}, {"frequency_cm-1": 122, "symmetry": "A (∥ b)", "relative_intensity": 2, "raman_active": true, "kinetic_energy": "S 92%"}, {"frequency_cm-1": 131, "symmetry": "B (⊥ b)", "relative_intensity": 0, "raman_active": true, "kinetic_energy": "S 94%", "motion": "turns BS₃ groups"}, {"frequency_cm-1": 145, "symmetry": "B (⊥ b)", "relative_intensity": 10, "raman_active": true, "kinetic_energy": "S 59%, Bi 27%", "motion": "shifts BS₃ groups"}, {"frequency_cm-1": 148, "symmetry": "A (∥ b)", "relative_intensity": 0, "raman_active": true, "kinetic_energy": "S 71%, Bi 16%", "motion": "shifts BS₃ groups"}, {"frequency_cm-1": 188, "symmetry": "A (∥ b)", "relative_intensity": 7, "raman_active": true, "kinetic_energy": "S 79%, Sn 19%", "motion": "stretches Sn–S"}, {"frequency_cm-1": 196, "symmetry": "A (∥ b)", "relative_intensity": 6, "raman_active": true, "kinetic_energy": "S 82%", "motion": "stretches Sn–S"}, {"frequency_cm-1": 196, "symmetry": "B (⊥ b)", "relative_intensity": 10, "raman_active": true, "kinetic_energy": "S 85%", "motion": "turns BS₃ groups"}, {"frequency_cm-1": 209, "symmetry": "B (⊥ b)", "relative_intensity": 5, "raman_active": true, "kinetic_energy": "S 87%", "motion": "stretches Sn–S"}, {"frequency_cm-1": 220, "symmetry": "B (⊥ b)", "relative_intensity": 4, "raman_active": true, "kinetic_energy": "S 88%"}, {"frequency_cm-1": 223, "symmetry": "A (∥ b)", "relative_intensity": 3, "raman_active": true, "kinetic_energy": "S 90%", "motion": "stretches Sn–S"}, {"frequency_cm-1": 225, "symmetry": "A (∥ b)", "relative_intensity": 20, "raman_active": true, "kinetic_energy": "S 94%", "motion": "stretches Sn–S"}, {"frequency_cm-1": 247, "symmetry": "B (⊥ b)", "relative_intensity": 18, "raman_active": true, "kinetic_energy": "S 91%", "motion": "stretches Sn–S"}, {"frequency_cm-1": 272, "symmetry": "B (⊥ b)", "relative_intensity": 25, "raman_active": true, "kinetic_energy": "S 92%", "motion": "stretches Bi–S"}, {"frequency_cm-1": 279, "symmetry": "A (∥ b)", "relative_intensity": 0, "raman_active": true, "kinetic_energy": "S 92%", "motion": "stretches Bi–S"}, {"frequency_cm-1": 283, "symmetry": "A (∥ b)", "relative_intensity": 21, "raman_active": true, "kinetic_energy": "S 96%", "motion": "bends BS₃ groups"}, {"frequency_cm-1": 287, "symmetry": "B (⊥ b)", "relative_intensity": 0, "raman_active": true, "kinetic_energy": "S 96%", "motion": "bends BS₃ groups"}, {"frequency_cm-1": 347, "symmetry": "A (∥ b)", "relative_intensity": 0, "raman_active": true, "kinetic_energy": "S 95%", "motion": "bends BS₃ groups"}, {"frequency_cm-1": 353, "symmetry": "B (⊥ b)", "relative_intensity": 4, "raman_active": true, "kinetic_energy": "S 94%", "motion": "bends BS₃ groups"}, {"frequency_cm-1": 427, "symmetry": "A (∥ b)", "relative_intensity": 0, "raman_active": true, "kinetic_energy": "B 82%, S 17%", "motion": "bends BS₃ groups"}, {"frequency_cm-1": 428, "symmetry": "B (⊥ b)", "relative_intensity": 2, "raman_active": true, "kinetic_energy": "B 81%, S 18%", "motion": "bends BS₃ groups"}, {"frequency_cm-1": 466, "symmetry": "B (⊥ b)", "relative_intensity": 1, "raman_active": true, "kinetic_energy": "S 94%", "motion": "stretches B–S symmetrically"}, {"frequency_cm-1": 467, "symmetry": "A (∥ b)", "relative_intensity": 0, "raman_active": true, "kinetic_energy": "S 93%", "motion": "stretches B–S symmetrically"}, {"frequency_cm-1": 859, "symmetry": "A (∥ b)", "relative_intensity": 100, "raman_active": true, "kinetic_energy": "B 85%, S 15%", "motion": "stretches B–S antisymmetrically"}, {"frequency_cm-1": 867, "symmetry": "B (⊥ b)", "relative_intensity": 2, "raman_active": true, "kinetic_energy": "B 85%, S 15%", "motion": "stretches B–S antisymmetrically"}, {"frequency_cm-1": 881, "symmetry": "A (∥ b)", "relative_intensity": 16, "raman_active": true, "kinetic_energy": "B 84%, S 16%", "motion": "stretches B–S antisymmetrically"}, {"frequency_cm-1": 889, "symmetry": "B (⊥ b)", "relative_intensity": 50, "raman_active": true, "kinetic_energy": "B 84%, S 16%", "motion": "stretches B–S antisymmetrically"}]}, "structure": {"cell": {"a": 5.979, "b": 6.267, "c": 9.124, "beta": 107.63}, "sites": [["Bi", "2a", 0.1919, 0, 0.355], ["Sn", "2a", 0.2301, 0.0724, 0.9426], ["B", "2a", 0.3468, 0.4963, 0.3032], ["S", "2a", 0.0651, 0.4929, 0.3398], ["S", "2a", 0.0967, 0.4801, 0.9218], ["S", "2a", 0.4931, 0.251, 0.2826], ["S", "2a", 0.5035, 0.7403, 0.2988]], "relaxed_in": "r²SCAN+rVV10", "starting_structure": "a guess, made by putting other elements into another crystal's structure, and relaxing or resizing it with learned potentials"}, "ground_state": {"method": "r²SCAN+rVV10", "program": "dft", "energy_above_hull_meV_per_atom": 0, "magnetic_order": "none"}, "notes_on_the_results": {"notes": ["The Born charges, as means over directions and each element's atoms, are 3.95 for Bi, 3.00 for Sn, 1.34 for B and −2.07 for S. A line's dipole needn't follow from the mean Born charges, since their principal values run from 2.29 to 5.44 for Bi, from −0.48 to 2.84 for B and from −3.33 to −1.11 for S."]}, "run_times": {"this_property": ["r²SCAN+rVV10 finite-difference Γ-point phonons with their ground state (14 atoms, 60 k-points): 4.4 min on 16 vCPUs (Intel Xeon).", "r²SCAN DFPT permittivity and Born charges with their ground state (14 atoms, 60 k-points, further k-points of its own for the field's response): 46 s on 16 vCPUs (AMD EPYC).", "Together these used 82 vCPU-minutes."]}}